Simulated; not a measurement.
{"formula": "ScHfPd3", "space_group": "C2/m", "property": "plasma frequency and Fermi velocity", "method": {"name": "r²SCAN", "program": "The DFT code and BoltzTraP2 26.3.1", "known_error": "In our tests on 28 metals, its plasma frequencies missed the measured ones by 13% in the median and were mostly too high, most of all in the magnets Fe and FeSn, at 1.7 and 2.6 times the measured."}, "notes": ["BoltzTraP2 interpolated the bands from 2438 irreducible k-points. The sums over the Fermi surface are at 300 K, without spin–orbit coupling. The plasma frequency is Drude's, unscreened. All electrons are taken to have one mean free path λ, which isn't calculated. Correlations that make electrons heavier are left out."], "values": {"plasma_frequency_eV": 3.52, "rms_fermi_velocity_1e5_m_per_s": 4.25, "resistivity_times_mean_free_path_1e-16_ohm_m2": 18.6, "lowest_plasma_frequency_eV": 3.09, "highest_plasma_frequency_eV": 4.08, "resistivity_times_mean_free_path_along_best_axis_1e-16_ohm_m2": 14.9, "resistivity_times_mean_free_path_along_worst_axis_1e-16_ohm_m2": 24.3}, "structure": {"cell": {"a": 9.601, "b": 3.913, "c": 9.16, "beta": 92.89}, "sites": [["Sc", "4i", 0.1433, 0, 0.0754], ["Hf", "4i", 0.3551, 0, 0.4206], ["Pd", "4i", 0.0578, 0, 0.3626], ["Pd", "4i", 0.2514, 0, 0.7491], ["Pd", "4i", 0.4424, 0, 0.1408]], "relaxed_in": "r²SCAN", "starting_structure": "a calculated one from the Alexandria database"}, "ground_state": {"method": "r²SCAN", "program": "dft", "energy_above_hull_meV_per_atom": 74, "magnetic_order": "none"}, "notes_on_the_results": {"notes": ["The plasma frequency is 4.08 eV at 21° from the normal to the bc plane, 3.32 along b and 3.09 at 21° from c, with a root mean square of 3.52. On their own k-mesh, these sums have 0.45 states per eV and atom at the Fermi level.", "The resistivity times λ is 14.9 × 10⁻¹⁶ Ω m² at 10° from the normal to the bc plane, 18.9 along b and 24.3 at 10° from c, with a harmonic mean of 18.6."]}, "run_times": {"this_property": ["r²SCAN single point with band energies, 9 runs (10 atoms, 240 k-points): from 13 s (bands at 124 k-points) to 61 s (bands at 813 k-points) on 16 vCPUs, summing to 4.6 min.", "BoltzTraP2, band interpolation and Boltzmann transport, 4 runs (10 atoms, 6 bands): from 5 s (124 irreducible k-points) to 34 s (2,438 irreducible k-points) on 4 vCPUs (AMD EPYC), summing to 51 s.", "Together these used 77 vCPU-minutes."]}}